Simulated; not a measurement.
{"formula": "(H3O)2SnCl6·8H2O", "space_group": "P2_1/c", "property": "orbital make-up of the electronic states", "method": {"name": "r²SCAN+rVV10, with Löwdin's projections of the states", "program": "our DFT code", "known_error": "In our tests on 61 crystals, our DFT code and VASP agreed within 0.05 eV on a centre and 1 point on a share nine times in ten, but another choice of orbitals often changes a share by 10 to 60% of itself, and typically moves a centre by 0.1 eV, or by 0.3 for an early metal's d and 0.7 for a metal's p."}, "notes": ["Our DFT code projects the states on free atoms' orbitals, made orthogonal by Löwdin's method, and our own script averages over energy, so counts and shares are approximate.", "A shell's centre is the mean energy of the middle 80% of its filled states, over all its element's atoms, and its marks are the means around their 10% and 90% points. Its count includes its share of the bonds, so a formally empty shell has one too.", "What a shell has below the lowest energy that is counted, as in the 2s bands of N, O and F, is left out, so its count can be short.", "Energies are from the valence-band top, and states are counted down to −12 eV, or −17 for Sn 5s. A shell may have gaps between its marks, so its centre is a mean and needn't be a level. Weight in a distant band can pull a mark far out, and the centre too.", "The shares of the highest filled and the lowest empty state are means over any states that are degenerate with them. Those within 0.3 eV can differ, since a flatter band nearby can outweigh that state.", "The rest of the states lies in shells that aren't named, such as most elements' outer s, or in no orbital, as between the atoms.", "These states are calculated without spin–orbit coupling, which would split Sn 5p.", "The remaining notes are on the crystal's structure and ground state.", "In a crystal of molecules, the gap in r²SCAN+rVV10 was typically 35 to 45% narrower than by G₀W₀ in our tests."], "structure": {"cell": {"a": 8.912, "b": 7.047, "c": 16.001, "beta": 121.44}, "sites": [["Sn", "2a", 0, 0, 0], ["O", "4e", 0.1511, 0.0612, 0.3623], ["O", "4e", 0.1473, 0.1371, 0.7528], ["O", "4e", 0.4423, 0.5897, 0.902], ["O", "4e", 0.4408, 0.5738, 0.3432], ["O", "4e", 0.4837, 0.6445, 0.188], ["H", "4e", 0.044, 0.5147, 0.8196], ["H", "4e", 0.1406, 0.238, 0.7934], ["H", "4e", 0.1456, 0.0951, 0.4196], ["H", "4e", 0.1692, 0.2023, 0.7067], ["H", "4e", 0.324, 0.5428, 0.8892], ["H", "4e", 0.3333, 0.4946, 0.3163], ["H", "4e", 0.3705, 0.7047, 0.1466], ["H", "4e", 0.4338, 0.7257, 0.8779], ["H", "4e", 0.4836, 0.6067, 0.2471], ["H", "4e", 0.4783, 0.4996, 0.8636], ["H", "4e", 0.4643, 0.0039, 0.1022], ["Cl", "4e", 0.1535, 0.6196, 0.6668], ["Cl", "4e", 0.1644, 0.2008, 0.5593], ["Cl", "4e", 0.2314, 0.6299, 0.4761]], "relaxed_in": "r²SCAN+rVV10", "starting_structure": "a measured one from the Crystallography Open Database"}, "values": {"filled_shells": {"Sn 5s": {"electrons_per_atom": 1.0, "centre_eV": -7.63, "lower_mark_eV": -14.3, "upper_mark_eV": -5.8}, "Sn 5p": {"electrons_per_atom": 1.1, "centre_eV": -2.9, "lower_mark_eV": -3.2, "upper_mark_eV": -2.5}, "O 2p": {"electrons_per_atom": 5.0, "centre_eV": -3.87, "lower_mark_eV": -7.4, "upper_mark_eV": -1.1}, "H 1s": {"electrons_per_atom": 0.4, "centre_eV": -6.77, "lower_mark_eV": -7.8, "upper_mark_eV": -3.7}, "Cl 3p": {"electrons_per_atom": 5.5, "centre_eV": -1.06, "lower_mark_eV": -3.2, "upper_mark_eV": -0.2}}, "shares_within_0.3_eV_of_the_valence_band_top_percent": {"Cl 3p": 95, "O 2p": 4}, "shares_within_0.3_eV_of_the_conduction_band_bottom_percent": {"Cl 3p": 48, "Sn 5s": 43, "H 1s": 1, "O 2p": 1, "the rest": 7}, "shares_of_the_highest_filled_state_percent": {"Cl 3p": 95, "O 2p": 5}, "shares_of_the_lowest_empty_state_percent": {"Cl 3p": 45, "Sn 5s": 42, "H 1s": 4, "the rest": 9}}, "ground_state": {"method": "r²SCAN+rVV10", "program": "our DFT code", "energy_above_hull_meV_per_atom": 0, "magnetic_order": "none"}, "notes_on_the_results": {"notes": ["The remaining notes are on the crystal's structure and ground state.", "Its volume ends 5% smaller than in the measured structure from which it began. The calculation leaves out thermal and zero-point expansion."]}, "run_times": {"this_property": ["Our DFT code, r²SCAN+rVV10 single point with density of states (78 atoms, 36 k-points, 224-point k-mesh for the density of states): 4.4 min on 16 vCPUs (Intel Xeon)."]}}